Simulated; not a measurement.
{"formula": "K2Na2Sn3S8", "space_group": "C2/c", "property": "Mössbauer parameters", "of": {"nucleus": "119Sn"}, "method": {"name": "r²SCAN+rVV10", "program": "dft", "known_error": "In our tests its isomer shifts missed 27 measured ones by 0.12 mm/s on average, and its splittings were typically a quarter off, and too large for tin(II)."}, "notes": ["The parameters are for atoms at rest. Velocities are for the γ ray of 23.87 keV. The splitting has the sign of eQVzz, for the excited level's tabulated quadrupole moment Q of −132 mb (Stone, IAEA, INDC(NDS)-0833, 2021). A site's number counts its element's sites in the structure's order.", "The isomer shift is against CaSnO₃ or SnO₂, from the density at the nucleus by a straight line that is fitted to the measured shifts of 27 sites. How well it ranks similar crystals hasn't been tested.", "Spin–orbit coupling is left out, which can move the gradients at and beside Sn. In our tests it moved some heavy elements' by next to nothing, and Bi's in Bi₂Se₃ by over half.", "The remaining notes are on the crystal's structure and ground state.", "The gap in r²SCAN+rVV10 is typically 20 to 30% too narrow, by our tests."], "values": {"sites": {"Sn1": {"isomer_shift_mm_per_s": 1.33, "quadrupole_splitting_mm_per_s": 1.4, "Vzz_1e21_V_per_m2": -15.4, "asymmetry": 0.77, "Vzz_axis": "at 31° to its shortest bond (to S)"}, "Sn2": {"isomer_shift_mm_per_s": 1.18, "quadrupole_splitting_mm_per_s": 0.4, "Vzz_1e21_V_per_m2": -4.82, "asymmetry": 0.22, "Vzz_axis": "at 28° to its shortest bond (to S)"}}, "mean_isomer_shift_mm_per_s": 1.23}, "structure": {"cell": {"a": 11.219, "b": 7.486, "c": 18.382, "beta": 97.78}, "sites": [["K", "8f", 0.2492, 0.1593, 0.1172], ["Na", "8f", 0.1399, 0.3627, 0.6662], ["Sn", "4e", 0, 0.0971, 0.25], ["Sn", "8f", 0.1011, 0.1656, 0.4662], ["S", "8f", 0.0114, 0.1422, 0.9297], ["S", "8f", 0.0235, 0.3228, 0.3506], ["S", "8f", 0.1805, 0.0639, 0.7559], ["S", "8f", 0.1963, 0.4561, 0.5242]], "relaxed_in": "r²SCAN+rVV10", "starting_structure": "a calculated one from the Open Quantum Materials Database"}, "ground_state": {"method": "r²SCAN+rVV10", "program": "dft", "energy_above_hull_meV_per_atom": 10, "magnetic_order": "none"}, "notes_on_the_results": {"notes": ["By Löwdin's projections, Sn1's valence shell holds 1.16 s and 1.98 p electrons, of which the p orbital along the axis of Vzz holds 0.70 electrons, and the two across it 0.64 each on average; Sn2's valence shell holds 1.15 s and 1.99 p electrons, of which the p orbital along the axis of Vzz holds 0.67 electrons, and the two across it 0.66 each on average. These counts move charge from anions to cations, so they compare only between sites with like neighbours, and to about 0.03 electron. In our tests an imbalance of under 0.2 electron followed the gradient poorly. In a few test crystals an s electron was worth about +3.6 mm/s of shift, and a p electron −0.4."]}, "run_times": {"this_property": ["r²SCAN+rVV10 single point with electric field gradients (30 atoms, 50 k-points): 17 s on 16 vCPUs (Intel Xeon).", "r²SCAN+rVV10 single point (30 atoms, 50 k-points): 39 s on 16 vCPUs (Intel Xeon).", "Together these used 15 vCPU-minutes."]}}